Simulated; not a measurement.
{"material": "amorphous SiO₂/largely crystalline HfO₂ with an oxide layer of 75% Pr and 25% Sc", "family": "dipole layers between amorphous silica and largely crystalline hafnia", "design": {"dopant": "Pr", "codopant": "Sc", "share": 25}, "added_cations_1e14_per_cm2": {"Pr": 5.44, "Sc": 1.81}, "method": "Learned potentials made this structure. NEP89 quenched the two films, and PET-MAD relaxed them, and then, with every mass set to 25 u, melted the middle of the stack at 5000 K, held it at 3200 K for 4.5 ps, cooled it to 1400 K in 9 ps and then to 100 K, and relaxed it. r²SCAN in our DFT code at 500 eV (PAW, Γ point, dipole correction) then relaxed it for up to 12 steps, towards 0.12 eV/Å. Atoms tagged 0 stayed where the potentials put them, and those tagged 2 moved as one body. The undoped stacks' and crystalline oxides' values were calculated beforehand in our DFT code, with the same PAW files. A threshold shift is the vacuum step of a blank, which is the same stack with a layer of HfO₂, less this stack's. The learned potential is poor for open 4f shells, so it melted La in place of Pr, and only the DFT relaxation tells the two apart. There Pr is trivalent, with its 4f electrons held in the core, so their levels are left out of the gap.", "check_against_measurements": "This method missed its check: for six elements, differences between mean shifts were 0.32 V off, where 0.25 was allowed and predicting no change gives 0.44. That supports a large change's direction, and not its size. The other quantities are unchecked. No measured shift was compared for Pr. Measured with Sc alone, in other stacks: −0.05 V for a whole film of its oxide, with fixed charge taken out (Adachi et al., ECS Transactions 11(4), 157, 2007).", "limits": "There is no silicon channel, gate metal or fixed charge, and the layer was put at the interface by hand. The potentials have no explicit long-range electrostatics. PET-MAD's energies favour large dipoles more than r²SCAN's do, so it probably exaggerates differences between layers. The slab's free faces can set its gap. The melt's height is fixed by an assumed volume for each oxide, which the added thickness mostly repeats.", "note": "This is one small glass. Its step scatters from glass to glass by 0.6 to 1.2 V, depending on the layer, so only the mean of many is a prediction. A state's shares are as our DFT code divides it among the atoms, and another division would give other shares.", "caution": "Some of these results are doubtful; see the notes after them.", "zero_of_the_shifts": "The blank only adds HfO₂ to HfO₂, which should shift nothing, yet its vacuum step lies 0.26 ± 0.05 V from that of the stack with no layer, for an unknown cause. So the zero of these shifts is unsure by about that much, and those from the blank were mostly more negative than the measured ones.", "threshold_shift_of_all_cells_V": {"mean": -0.651, "standard_error": 0.072, "cells": 128, "mean_from_the_stack_with_no_layer": -0.387}, "r2SCAN": {"vacuum_step_hafnia_less_silica_eV": 0.628, "slab_gap_eV": 3.561, "highest_filled_state_shares": {"O": 0.94, "Si": 0.0, "Hf": 0.01, "Pr": 0.04, "Sc": 0.0}, "lowest_empty_state_shares": {"O": 0.67, "Si": 0.27, "Hf": 0.0, "Pr": 0.02, "Sc": 0.04}, "threshold_shift_V": -2.469, "largest_force_left_eV_per_angstrom": 0.096, "dopants": {"Pr": {"effective_coordination_number": 5.71, "oxygen_bond_angstrom": 2.425, "share_of_its_oxygens_on_Si": 0.48, "share_of_its_oxygens_on_Hf": 0.7}, "Sc": {"effective_coordination_number": 3.61, "oxygen_bond_angstrom": 1.969, "share_of_its_oxygens_on_Si": 0.88, "share_of_its_oxygens_on_Hf": 0.0}}, "Si_O_Si_bridges": 38, "oxygens_on_one_Si": 20, "O_O_bonds": 0}, "structure_from_the_learned_potentials": {"cell_angstrom": [10.5, 10.5, 30.0], "elements": "O Si O Si O O Si Si O Si O Si O O O O Si O O O O Si Si O O O Si O O O O O Si O O O O Si O O O O Si O O Si Si Si O O O Si O O Si O O O O O O Si Si O O O O O Si Si Si Si O Hf O O Hf O O O Hf Hf O O O Hf O Hf O Hf O O Hf O O O O Hf O O O O O Hf Hf O O Hf Hf O O Hf Hf O Hf O O Hf O O O O O O O O Hf O Hf O Hf O O O O O O Hf O O O Hf Hf Hf O O O O Pr O O Pr Pr O O Sc Sc O O O Pr Pr O Pr", "tags": "00111000011111000101011110011001010101110110101111110011011000000000001111222222211212111121222212111111212122222222212111122221112212121111211111111111111111111111", "positions_angstrom": [[10.264, 2.8, 5.722], [2.263, 7.018, 7.267], [4.026, 7.93, 13.304], [9.032, 0.973, 17.381], [6.885, 4.114, 12.007], [3.798, 2.827, 8.512], [10.419, 5.594, 7.762], [8.931, 3.667, 6.231], [3.517, 6.931, 6.264], [3.551, 6.472, 12.94], [6.098, 2.072, 9.616], [4.526, 2.41, 9.873], [4.389, 10.463, 12.789], [3.952, 8.836, 10.486], [2.628, 7.058, 8.847], [5.298, 7.05, 8.088], [6.586, 6.3, 8.68], [8.271, 1.202, 12.279], [7.691, 7.498, 8.745], [8.888, 6.174, 10.805], [1.378, 5.684, 7.084], [7.949, 9.4, 15.692], [4.458, 10.173, 11.218], [9.307, 2.709, 10.377], [0.044, 0.419, 10.965], [4.754, 1.205, 6.57], [3.985, 2.627, 6.907], [6.108, 10.332, 11.032], [7.7, 5.311, 20.9], [5.816, 10.239, 8.541], [1.142, 0.468, 6.353], [2.587, 5.941, 14.132], [9.658, 3.0, 8.792], [5.831, 2.037, 14.179], [2.437, 2.69, 6.359], [3.808, 0.61, 15.627], [10.167, 6.987, 8.539], [9.57, 4.573, 15.274], [4.477, 3.621, 10.947], [8.912, 7.334, 18.412], [7.506, 3.908, 5.445], [1.464, 8.555, 10.879], [6.64, 0.539, 9.642], [3.308, 9.922, 7.663], [9.134, 4.342, 13.703], [5.055, 7.336, 6.5], [0.392, 9.536, 10.178], [9.044, 7.3, 9.679], [6.032, 5.72, 10.125], [8.237, 0.545, 9.65], [9.478, 8.751, 10.22], [5.584, 4.791, 11.383], [1.452, 8.335, 6.759], [1.031, 9.946, 8.759], [2.76, 7.708, 10.351], [3.832, 1.072, 10.534], [5.306, 8.948, 6.277], [2.931, 6.489, 11.395], [6.975, 9.009, 16.967], [5.923, 6.235, 5.635], [10.247, 4.506, 8.945], [1.723, 9.815, 7.337], [6.281, 4.722, 6.206], [6.855, 5.044, 7.695], [4.933, 3.802, 6.278], [8.547, 2.899, 7.614], [9.44, 5.187, 6.541], [0.447, 2.175, 8.207], [0.943, 2.064, 6.638], [4.836, 10.209, 7.235], [2.716, 9.038, 17.94], [9.09, 1.128, 10.948], [5.794, 7.928, 19.081], [10.243, 7.407, 16.938], [0.682, 6.445, 24.492], [0.676, 8.887, 24.553], [9.431, 2.499, 24.131], [2.427, 6.494, 22.533], [4.177, 6.444, 24.49], [2.428, 1.247, 22.549], [2.427, 7.74, 24.122], [2.284, 4.995, 15.95], [0.515, 3.816, 15.557], [9.428, 9.219, 22.74], [3.937, 5.718, 16.992], [5.93, 2.499, 24.131], [9.058, 10.259, 18.473], [5.786, 1.336, 20.418], [5.984, 0.172, 18.827], [6.138, 6.48, 20.464], [5.925, 6.498, 22.532], [2.953, 8.119, 19.236], [0.68, 5.082, 23.015], [2.428, 3.965, 22.734], [7.679, 8.887, 24.555], [0.679, 3.644, 24.55], [9.361, 4.545, 18.952], [9.428, 7.743, 24.123], [4.481, 5.358, 20.801], [1.005, 5.846, 17.42], [6.055, 5.449, 18.61], [1.776, 0.826, 14.061], [0.408, 7.768, 20.306], [2.093, 6.87, 20.504], [4.178, 10.334, 23.031], [5.614, 3.339, 17.282], [9.431, 6.495, 22.536], [4.22, 4.253, 18.753], [7.68, 10.335, 23.033], [5.93, 3.97, 22.736], [7.68, 1.202, 24.508], [2.429, 2.497, 24.131], [0.678, 10.334, 23.032], [9.432, 3.965, 22.732], [7.682, 5.081, 23.013], [0.682, 1.2, 24.508], [4.176, 8.885, 24.551], [7.504, 3.905, 18.304], [4.18, 1.199, 24.507], [2.462, 3.556, 17.638], [7.901, 1.989, 17.881], [6.9, 2.934, 19.966], [2.567, 5.299, 19.384], [5.93, 9.223, 22.744], [7.682, 3.644, 24.546], [5.929, 1.251, 22.549], [5.928, 7.741, 24.122], [7.781, 7.866, 20.682], [0.908, 4.28, 18.909], [3.97, 8.698, 16.888], [4.178, 5.081, 23.014], [2.427, 9.22, 22.74], [4.095, 2.469, 19.748], [9.429, 1.246, 22.55], [7.563, 0.113, 20.834], [7.677, 6.447, 24.486], [0.762, 0.14, 20.906], [7.438, 9.202, 19.177], [8.254, 4.148, 16.203], [4.152, 0.111, 20.972], [4.178, 3.642, 24.547], [9.334, 6.523, 20.299], [2.454, 1.025, 20.292], [5.355, 7.199, 17.202], [3.345, 3.484, 15.137], [9.324, 8.627, 15.623], [6.294, 6.487, 15.687], [10.408, 1.74, 17.608], [9.505, 1.563, 20.271], [6.956, 9.638, 14.445], [4.842, 5.431, 12.708], [1.787, 1.671, 16.325], [2.841, 9.29, 14.641], [1.416, 8.713, 16.958], [8.444, 0.493, 15.947], [8.773, 4.471, 11.842], [6.582, 0.544, 13.18], [9.857, 6.143, 15.459], [1.176, 2.594, 19.954], [2.597, 0.119, 18.4], [3.426, 2.112, 13.383], [5.727, 0.952, 16.655], [0.565, 5.282, 20.826], [6.051, 4.391, 15.059]]}, "structure_after_r2SCAN": {"cell_angstrom": [10.5, 10.5, 30.0], "elements": "O Si O Si O O Si Si O Si O Si O O O O Si O O O O Si Si O O O Si O O O O O Si O O O O Si O O O O Si O O Si Si Si O O O Si O O Si O O O O O O Si Si O O O O O Si Si Si Si O Hf O O Hf O O O Hf Hf O O O Hf O Hf O Hf O O Hf O O O O Hf O O O O O Hf Hf O O Hf Hf O O Hf Hf O Hf O O Hf O O O O O O O O Hf O Hf O Hf O O O O O O Hf O O O Hf Hf Hf O O O O Pr O O Pr Pr O O Sc Sc O O O Pr Pr O Pr", "tags": "00111000011111000101011110011001010101110110101111110011011000000000001111222222211212111121222212111111212122222222212111122221112212121111211111111111111111111111", "positions_angstrom": [[10.264, 2.8, 5.722], [2.263, 7.018, 7.267], [4.181, 8.047, 13.107], [9.17, 0.997, 17.104], [6.96, 4.154, 12.023], [3.798, 2.827, 8.512], [10.419, 5.594, 7.762], [8.931, 3.667, 6.231], [3.517, 6.931, 6.264], [3.654, 6.59, 12.87], [6.148, 2.09, 9.554], [4.582, 2.424, 9.857], [4.479, 10.508, 12.734], [3.973, 8.882, 10.398], [2.628, 7.058, 8.847], [5.298, 7.05, 8.088], [6.586, 6.3, 8.68], [8.317, 1.204, 12.229], [7.691, 7.498, 8.745], [8.892, 6.183, 10.778], [1.378, 5.684, 7.084], [8.03, 9.397, 15.487], [4.522, 10.174, 11.177], [9.337, 2.706, 10.363], [0.084, 0.427, 10.942], [4.754, 1.205, 6.57], [3.985, 2.627, 6.907], [6.173, 10.331, 10.979], [7.966, 5.408, 20.652], [5.816, 10.239, 8.541], [1.142, 0.468, 6.353], [2.649, 6.209, 14.074], [9.658, 3.0, 8.792], [5.976, 2.111, 14.072], [2.437, 2.69, 6.359], [3.984, 0.762, 15.415], [10.167, 6.987, 8.539], [9.764, 4.652, 15.155], [4.555, 3.617, 10.952], [9.097, 7.388, 18.188], [7.506, 3.908, 5.445], [1.496, 8.56, 10.877], [6.687, 0.553, 9.602], [3.308, 9.922, 7.663], [9.466, 4.343, 13.564], [5.055, 7.336, 6.5], [0.414, 9.532, 10.185], [9.045, 7.314, 9.676], [6.043, 5.721, 10.116], [8.286, 0.562, 9.586], [9.495, 8.761, 10.214], [5.651, 4.805, 11.402], [1.452, 8.335, 6.759], [1.031, 9.946, 8.759], [2.797, 7.733, 10.333], [3.902, 1.083, 10.498], [5.306, 8.948, 6.277], [3.003, 6.501, 11.344], [7.095, 9.051, 16.797], [5.923, 6.235, 5.635], [10.247, 4.506, 8.945], [1.723, 9.815, 7.337], [6.281, 4.722, 6.206], [6.855, 5.044, 7.695], [4.933, 3.802, 6.278], [8.547, 2.899, 7.614], [9.44, 5.187, 6.541], [0.447, 2.175, 8.207], [0.943, 2.064, 6.638], [4.836, 10.209, 7.235], [2.922, 9.204, 17.704], [9.131, 1.124, 10.911], [5.971, 8.017, 18.911], [10.422, 7.539, 16.737], [0.939, 6.571, 24.254], [0.934, 9.012, 24.316], [9.688, 2.624, 23.893], [2.684, 6.62, 22.296], [4.434, 6.569, 24.253], [2.686, 1.372, 22.312], [2.684, 7.866, 23.885], [2.436, 5.166, 15.83], [0.698, 3.913, 15.536], [9.685, 9.345, 22.503], [4.206, 5.807, 16.73], [6.187, 2.624, 23.894], [9.189, 10.296, 18.212], [6.038, 1.474, 20.214], [6.181, 0.285, 18.637], [6.391, 6.56, 20.244], [6.182, 6.624, 22.295], [3.153, 8.316, 19.015], [0.938, 5.207, 22.778], [2.685, 4.09, 22.496], [7.936, 9.012, 24.318], [0.936, 3.769, 24.312], [9.621, 4.559, 18.708], [9.685, 7.868, 23.886], [4.764, 5.404, 20.57], [1.224, 6.048, 17.291], [6.307, 5.533, 18.376], [1.866, 0.93, 13.985], [0.618, 7.926, 20.052], [2.313, 7.068, 20.288], [4.436, 10.459, 22.794], [5.789, 3.379, 17.125], [9.688, 6.62, 22.299], [4.446, 4.393, 18.59], [7.937, 10.46, 22.796], [6.187, 4.095, 22.499], [7.937, 1.327, 24.271], [2.686, 2.622, 23.894], [0.936, 10.459, 22.795], [9.689, 4.09, 22.494], [7.939, 5.206, 22.775], [0.939, 1.325, 24.27], [4.434, 9.011, 24.314], [7.765, 3.997, 18.102], [4.437, 1.325, 24.269], [2.693, 3.736, 17.469], [8.104, 2.077, 17.604], [7.286, 2.971, 19.773], [2.828, 5.506, 19.184], [6.187, 9.349, 22.506], [7.939, 3.769, 24.309], [6.186, 1.376, 22.312], [6.185, 7.867, 23.885], [8.008, 7.974, 20.485], [1.155, 4.439, 18.764], [4.163, 8.824, 16.649], [4.435, 5.206, 22.777], [2.685, 9.345, 22.503], [4.352, 2.612, 19.568], [9.687, 1.371, 22.313], [7.799, 0.207, 20.609], [7.934, 6.572, 24.249], [1.032, 0.235, 20.661], [7.589, 9.306, 19.004], [8.405, 4.261, 16.009], [4.395, 0.234, 20.74], [4.435, 3.768, 24.31], [9.564, 6.673, 20.09], [2.701, 1.154, 20.087], [5.592, 7.337, 16.991], [3.529, 3.701, 14.931], [9.443, 8.698, 15.409], [6.53, 6.628, 15.498], [10.588, 1.658, 17.321], [9.733, 1.603, 19.973], [7.004, 9.58, 14.262], [4.888, 5.473, 12.692], [2.02, 1.846, 16.215], [2.972, 9.406, 14.528], [1.619, 8.878, 16.718], [8.452, 0.517, 15.718], [8.864, 4.477, 11.806], [6.64, 0.569, 13.107], [10.094, 6.225, 15.288], [1.391, 2.698, 19.694], [2.834, 0.292, 18.142], [3.608, 2.154, 13.322], [5.946, 1.055, 16.487], [0.811, 5.445, 20.597], [6.005, 4.492, 15.034]]}, "notes_on_the_results": {"known_limit": "Where our DFT code holds a lanthanide's 4f shell in the core, it uses pslibrary's PAW files with an added f projector. That projector was set by agreement with VASP, so a repeat in VASP isn't wholly independent. "}, "run_times": ["melt and quench of 2 cells with the learned potential PET-MAD, 64 runs (164 atoms): 2,229 to 6,141 s each on 4 vCPUs (AMD EPYC, Intel Xeon).", "r²SCAN relaxation in our DFT code, 128 runs (164 atoms): 141 to 1,591 s each on 16 vCPUs (AMD EPYC, Intel Xeon).", "HSE06 single point in our DFT code, 4 runs (164 atoms): 401 to 1,098 s each on 16 vCPUs (AMD EPYC, Intel Xeon)."]}